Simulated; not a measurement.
{"formula": "SrMgAu", "space_group": "P4/nmm", "property": "optical response and colour of a metal", "method": {"name": "r²SCAN", "program": "dft", "known_error": "In our tests on 21 metals, its reflectance near 633 nm missed the measured one by 4 percentage points in the median, but by 19 to 28 in copper, TiN and AuAl₂, and in an earlier test by 38 in VN."}, "notes": ["The spectrum is that of independent particles, without local fields or spin–orbit coupling. The free electrons' damping isn't calculated, but taken as 0.1 eV. The transitions between bands are smeared by 0.1 eV, and their lifetimes, which would smooth peaks and dips, are left out.", "A reflectance is a flat surface's at normal incidence, and the colour is that of its mirror reflection in daylight. They and ε are means over polarisations. The film is free-standing and has that mean ε, and the sunlight is AM1.5G. The sphere is far smaller than the wavelength, and a value for a range is a mean over photon energy.", "r²SCAN puts the filled d bands of Au too high, so any transitions from them begin too low, in a true metal by some tenths of an eV.", "The lowest plasmon is taken as the first energy at which ε₁ rises through zero with an ε₂ under 2, or under 5 if that zero is sharp. The strongest peak of energy loss can lie far higher."], "values": {"unscreened_plasma_energy_of_free_electrons_eV": 4.81, "least_unscreened_plasma_energy_over_polarisations_eV": 3.35, "polarisation_of_plasmon_and_onset": "across c", "lowest_plasmon_eV": 4.14, "interband_onset_eV": null, "width_of_clear_window_above_plasmon_eV": 0.0, "reflectance_percent": {"450 nm": 68, "550 nm": 67, "633 nm": 69, "650 nm": 68}, "permittivity_at_633_nm": {"ε1": -12, "ε2": 14}, "interband_ε2": {"0.5 eV": 59, "0.75 eV": 22, "1 eV": 15, "1.25 eV": 20, "1.5 eV": 20, "2 eV": 13, "3 eV": 3.9, "5 eV": 4.0}, "plasmonic_quality_−ε1/ε2_at_633_nm": 0.84, "colour_CIELAB": {"L*": 86, "a*": 1, "b*": 0, "C*": 1}, "sunlight_absorbed_by_an_opaque_piece_percent": 31, "daylight_through_a_10_nm_film_percent": 36, "width_of_hyperbolic_range_eV": 0.0, "absorption_of_a_small_sphere_in_water_um2_per_um3": {"400 to 700 nm": 34, "700 to 1350 nm": 5.8}, "mean_interband_ε2_from_800_to_2500_nm": 23}, "structure": {"origin_choice": 2, "cell": {"a": 4.519, "c": 7.871}, "sites": [["Sr", "2c", 0.25, 0.25, 0.348], ["Mg", "2a", 0.75, 0.25, 0], ["Au", "2c", 0.25, 0.25, 0.7867]], "relaxed_in": "r²SCAN", "starting_structure": "a calculated one from the Alexandria database"}, "ground_state": {"method": "r²SCAN", "program": "dft", "energy_above_hull_meV_per_atom": 0, "magnetic_order": "none"}, "notes_on_the_results": {"notes": ["The free electrons' plasma energy is 4.81 eV (5.4 across c and 3.4 along c). The plasmon is given for light polarised across c, where the crystal conducts best. With the transitions between bands, the lowest plasmon lies at 4.14 eV, where that polarisation's ε₁ rises through zero and ε₂, with the free electrons' part, is 1.1. By axis, the lowest plasmons are: 4.14 eV across c and none under 8 eV (a zero at 0.82 eV is too damped) along c.", "Up to 8 eV, the mean ε₂ of the transitions between bands has local peaks of 21 at 1.5 eV and 4.3 at 5.3 eV. For light polarised across c, the ε₂ of the transitions between bands is already over 1 at 0.3 eV, the lowest energy that is looked at, so no onset is given. It is over 1 at the plasmon, so no clear window, in which it would stay under 1, opens there.", "At 633 nm, depending on the polarisation, it reflects 70% across c and 66% along c, a contrast of 4 points.", "Between 0.5 and 5 eV, a small sphere of it in water absorbs with its most prominent peak at 3.68 eV, where its cross-section for each volume is 119 μm² per μm³ and ε is −2.4 + 2.1i for the polarisation that absorbs most. The sphere's plasmon needs ε₁ near −3.5 and a small ε₂.", "From 4.14 eV to 5.38 eV, ε₁ is negative for one polarisation and positive for another, and that is the widest of several such stretches. But to count as hyperbolic it has to be larger in size than ε₂ in both, and no such range is 0.05 eV wide. Within that stretch it comes nearest at 4.32 eV, where ε is 1.0 + 1.7i across c and −1.4 + 2.3i along c."]}, "run_times": {"this_property": ["r²SCAN single point with independent-particle optics (6 atoms, 384 k-points, 192-point k-mesh for the optics, 97 bands, k·p interpolation between the k-points): 46 s on 4 vCPUs (AMD EPYC)."]}}